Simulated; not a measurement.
{"material": "amorphous Si₅₅C₄₅ at 2.680 g/cm³", "family": "covalent amorphous films", "design": {"base": "C", "second": "Si", "second_percent": 55, "third": null, "third_percent": 0, "fourth": null, "fourth_percent": 0, "packing": 105}, "nominal_atomic_percent": {"C": 45.0, "Si": 55.0}, "method": "One cell of this glass, which learned potentials quenched from the melt and DFT then relaxed. One cell's values scatter about the glass's. Springs hindered gas molecules from forming while it was hot, and where there is Si they also hinder any O from bonding to C or H. The density is an input. So fast a quench leaves far more dangling bonds than a real film has, and the composition may really crystallise or unmix. VASP then calculated the cells in r²SCAN+rVV10 at one k-point, without spin. A cell counts as relaxed if no force is over 0.15 eV/Å. A learned potential proposes how the ions follow a strain or a field, and directions in which it slides are pinned. That can leave one cell's modulus a fifth too high. The moduli are Voigt's averages, an upper bound. Neighbours are counted within 0.4 Å of the sum of their covalent radii but not across four-membered rings, and their means are over the atoms other than hydrogen. The mean bond length averages each kind of bond's median, and leaves out bonds to hydrogen. The formation energy is from the elements' crystals and molecules, whose runs had their own cutoff and k-meshes, with no correction. The electrons' responses are plain r²SCAN's. The spectrum is of independent electrons on a finer mesh, with the empty bands raised by HSE06's shift. The index is at 633 nm, from ε∞ in a finite field, with that spectrum's dispersion. A defect's absorption can pull a cell's index below √ε∞.", "check_against_measurements": {"summary": "Against measurements on deposited films, at their measured densities, this method's mean error, and its root-mean-square error in a change, were: Young's modulus 15% high and 31% (9 cases, and 4 with no value); index 31% high and 76% (10 cases, and 7 with no value); dielectric constant κ 4% low and 23% (13 cases, and 1 with no value). Over amorphous materials of all sorts, they were 1% high and 2% for 50 bond lengths, and 1% high and 13% for 53 coordination numbers. The index did no better than predicting no change. No formation energy or thermal conductivity was compared.", "properties": {"Young's modulus": {"bar": "missed, with an error in a change of 31%, against a bar of 22% and 143% for predicting no change", "least_change_taken_as_resolved": "37%"}, "dielectric constant κ": {"bar": "missed, with an error in a change of 23%, against a bar of 15% and 40% for predicting no change", "least_change_taken_as_resolved": "27%"}, "mean bond length": {"bar": "missed, with an error in a change of 2.7% among films, against a bar of 2% and 22% for predicting no change", "least_change_taken_as_resolved": "4%"}, "mean coordination number": {"bar": "missed, with an error in a change of 13% (15% among films), against a bar of 10% and 69% for predicting no change", "least_change_taken_as_resolved": "17%"}}, "failed": {"refractive index": "an error in a change of 76%, against a bar of 3.5% and 18% for predicting no change"}}, "atoms_in_the_cell": {"C": 45, "Si": 55}, "density_g_per_cm3": 2.68, "youngs_modulus_gpa": 228.14, "mean_coordination": 3.94, "mean_bond_length_angstrom": 1.975, "formation_energy_ev_per_atom": 0.255, "pressure_gpa": -6.365, "bulk_modulus_gpa": 120.878, "shear_modulus_gpa": 96.226, "hse06_gap_between_levels_at_gamma_ev": 0.403, "failures": ["It gave no response to a field. Its gap in r²SCAN is under 0.25 eV, which is too narrow for a finite field."], "structure_from_the_learned_potential": {"cubic_cell_side_angstrom": 10.891, "positions_angstrom": {"C": [[3.671, 5.493, 3.34], [8.077, 1.713, 3.688], [9.383, 10.17, 4.674], [0.577, 10.736, 10.377], [4.713, 10.735, 8.392], [2.01, 1.465, 7.857], [4.169, 3.091, 9.052], [4.941, 2.263, 3.635], [10.126, 1.998, 8.57], [6.461, 1.484, 1.331], [5.068, 10.126, 0.819], [2.674, 8.535, 2.412], [9.779, 5.25, 6.575], [5.472, 6.961, 1.959], [4.65, 7.902, 10.007], [1.179, 2.914, 10.573], [10.471, 9.062, 1.796], [3.976, 3.208, 6.016], [4.947, 8.276, 4.337], [8.351, 10.821, 0.1], [10.727, 1.121, 2.204], [9.129, 8.003, 7.003], [3.556, 5.108, 0.547], [7.829, 6.159, 8.951], [6.032, 8.272, 7.274], [8.941, 3.073, 0.635], [6.756, 4.295, 2.659], [6.063, 0.076, 5.369], [1.323, 7.269, 7.143], [1.463, 5.111, 5.057], [7.14, 6.766, 4.788], [10.016, 4.022, 3.467], [2.126, 4.72, 8.077], [7.958, 10.632, 7.701], [0.888, 6.242, 2.112], [3.351, 0.094, 5.437], [1.909, 3.294, 2.711], [0.006, 10.328, 7.296], [0.011, 1.906, 5.254], [9.903, 7.088, 3.984], [7.488, 9.422, 2.84], [4.371, 5.927, 6.225], [2.034, 8.368, 3.798], [3.044, 1.029, 1.558], [6.931, 2.157, 9.119]], "Si": [[5.092, 1.471, 9.287], [6.986, 4.912, 4.533], [10.195, 10.629, 0.925], [9.428, 5.411, 8.522], [9.303, 9.791, 6.53], [7.704, 1.779, 10.866], [2.377, 5.063, 2.039], [6.546, 2.437, 2.886], [8.367, 9.787, 9.381], [10.884, 0.377, 4.075], [3.44, 2.282, 2.809], [3.732, 10.158, 2.177], [9.081, 4.227, 5.146], [5.454, 4.356, 6.445], [5.595, 7.294, 5.738], [0.934, 6.824, 3.968], [0.895, 1.431, 9.442], [9.443, 2.463, 2.46], [10.663, 9.655, 9.027], [3.003, 3.09, 7.6], [8.347, 1.549, 7.895], [4.614, 7.733, 8.309], [9.404, 8.824, 3.232], [8.89, 2.077, 5.464], [4.66, 10.07, 4.439], [1.842, 9.367, 10.425], [4.912, 6.557, 0.219], [10.189, 3.408, 9.937], [5.152, 5.16, 2.282], [10.628, 7.45, 8.185], [9.971, 5.69, 2.564], [2.989, 6.361, 7.52], [4.266, 9.624, 10.106], [5.949, 3.794, 8.793], [0.774, 5.457, 6.728], [0.332, 1.315, 7.034], [6.482, 7.899, 3.287], [1.456, 9.157, 6.862], [7.659, 7.797, 8.22], [0.739, 3.531, 4.215], [6.903, 10.434, 1.316], [4.782, 1.061, 0.636], [1.359, 2.018, 1.417], [6.183, 10.209, 7.154], [1.081, 8.068, 1.442], [8.062, 4.709, 1.226], [4.575, 1.574, 5.23], [3.956, 7.36, 3.089], [2.77, 4.04, 9.992], [3.099, 10.83, 7.333], [1.837, 9.94, 4.754], [8.941, 6.829, 5.575], [3.341, 4.883, 5.041], [6.784, 5.45, 10.245], [7.663, 10.825, 4.187]]}}, "structure_relaxed_by_dft": {"cubic_cell_side_angstrom": 10.891, "positions_angstrom": {"C": [[3.66, 5.498, 3.381], [8.084, 1.697, 3.676], [9.401, 10.158, 4.669], [0.623, 10.674, 10.36], [4.741, 10.759, 8.396], [2.032, 1.463, 7.874], [4.189, 3.154, 9.065], [4.939, 2.247, 3.629], [10.137, 1.981, 8.591], [6.457, 1.492, 1.314], [5.094, 10.11, 0.811], [2.668, 8.555, 2.353], [9.728, 5.272, 6.571], [5.453, 6.941, 1.966], [4.822, 7.837, 9.935], [1.189, 2.903, 10.584], [10.446, 9.012, 1.761], [3.96, 3.22, 6.032], [4.952, 8.302, 4.316], [8.363, 10.836, 0.101], [10.745, 1.096, 2.198], [9.101, 8.017, 7.0], [3.55, 5.102, 0.578], [7.78, 6.137, 8.934], [6.01, 8.318, 7.218], [8.953, 3.085, 0.651], [6.739, 4.287, 2.67], [6.069, 0.094, 5.34], [1.288, 7.284, 7.158], [1.443, 5.109, 5.062], [7.144, 6.77, 4.794], [10.008, 4.006, 3.479], [2.088, 4.739, 8.096], [7.932, 10.629, 7.699], [0.881, 6.222, 2.114], [3.352, 0.094, 5.44], [1.913, 3.279, 2.724], [0.001, 10.332, 7.313], [0.031, 1.887, 5.262], [9.904, 7.072, 3.993], [7.502, 9.405, 2.829], [4.356, 5.964, 6.265], [2.07, 8.358, 3.78], [3.056, 1.024, 1.54], [6.957, 2.216, 9.101]], "Si": [[5.101, 1.513, 9.287], [6.986, 4.909, 4.518], [10.206, 10.602, 0.921], [9.44, 5.398, 8.531], [9.297, 9.805, 6.529], [7.721, 1.795, 10.872], [2.37, 5.055, 2.069], [6.543, 2.425, 2.887], [8.334, 9.795, 9.392], [0.014, 0.363, 4.063], [3.445, 2.283, 2.792], [3.746, 10.157, 2.156], [9.049, 4.195, 5.154], [5.436, 4.381, 6.398], [5.592, 7.321, 5.701], [0.939, 6.826, 3.964], [0.922, 1.41, 9.451], [9.456, 2.44, 2.46], [10.603, 9.672, 9.041], [3.0, 3.116, 7.62], [8.373, 1.534, 7.914], [4.598, 7.729, 8.241], [9.396, 8.804, 3.226], [8.919, 2.046, 5.469], [4.657, 10.089, 4.423], [1.917, 9.326, 10.498], [4.86, 6.546, 0.258], [10.213, 3.391, 9.962], [5.12, 5.14, 2.304], [10.6, 7.482, 8.205], [9.972, 5.682, 2.594], [2.925, 6.379, 7.533], [4.361, 9.589, 10.09], [5.968, 3.849, 8.734], [0.723, 5.467, 6.715], [0.348, 1.312, 7.044], [6.477, 7.896, 3.277], [1.423, 9.166, 6.817], [7.6, 7.797, 8.157], [0.736, 3.524, 4.222], [6.92, 10.443, 1.325], [4.783, 1.056, 0.625], [1.362, 2.006, 1.422], [6.167, 10.241, 7.125], [1.062, 8.029, 1.44], [8.082, 4.725, 1.274], [4.567, 1.587, 5.231], [3.902, 7.377, 3.124], [2.762, 4.052, 10.026], [3.114, 10.84, 7.342], [1.853, 9.938, 4.741], [8.936, 6.829, 5.582], [3.313, 4.885, 5.071], [6.812, 5.51, 10.325], [7.679, 10.817, 4.17]]}}, "run_times": ["melt and quenches on learned NEPs in LAMMPS, and an anneal on PET-MAD-S 1.6, 6 runs (100 atoms): 3,962 to 5,301 s each on 4 vCPUs (AMD EPYC).", "r²SCAN+rVV10 relaxation in VASP, 6 runs (100 atoms): 274 to 1,040 s each on 16 vCPUs (AMD EPYC, Intel Xeon).", "r²SCAN response to a field in VASP, 3 runs (100 atoms): 1,389 to 1,871 s each on 16 vCPUs (AMD EPYC).", "r²SCAN+rVV10 force constants in VASP, 3 runs (100 atoms): 301 to 545 s each on 16 vCPUs (AMD EPYC, Intel Xeon).", "r²SCAN+rVV10 elastic constants in VASP, 6 runs (100 atoms): 527 to 975 s each on 16 vCPUs (AMD EPYC, Intel Xeon).", "HSE06 levels in VASP, 4 runs (100 atoms): 59 to 127 s each on 16 vCPUs (AMD EPYC, Intel Xeon).", "r²SCAN optical spectrum in VASP, 4 runs (100 atoms): 261 to 463 s each on 16 vCPUs (AMD EPYC, Intel Xeon).", "r²SCAN response to a field in VASP, with no result: 72 s on 16 vCPUs (AMD EPYC)."]}